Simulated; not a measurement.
{"formula": "CsVI3", "space_group": "P6_3/mmc", "property": "phonon spectrum", "method": {"name": "harmonic phonons by finite displacements in r²SCAN+U+rVV10", "program": "The DFT code for the forces and phonopy 4.13 for the interpolation, with our own scripts for the force constants and sums", "known_error": "In our tests of r²SCAN on magnetic insulators, mostly with a U, the highest optical frequency at Γ, without any longitudinal shift, was typically 1% from the measured one and at worst 35% (17 crystals), and the entropy, which lacks the spins' part, up to 22% too low (4)."}, "notes": ["The force constants are from frozen waves at 6 distinct wavevectors, on a superlattice that is at least 13 Å across.", "Its magnetic state has less symmetry than its space group, as has any distortion that comes with it, which can split modes, and where it makes two kinds of one named point, the softer is listed.", "The LO–TO splitting is from Born charges and ε∞ found by perturbation theory with PBEsol+U, on the crystal as relaxed in PBEsol+U, with a U of 2.4 eV on V, so the longitudinal modes and the highest frequency are less sure than the rest.", "The optical frequencies at Γ are without the shift of the longitudinal modes.", "The sums over the modes are given whether or not the crystal survives to each temperature, and leave out anharmonicity, thermal expansion and the spins' part.", "An instability between the calculated wavevectors could be missed, as could a weak one to a uniform strain.", "The Debye temperature is that of a Debye spectrum with the same mean frequency, and can lie far from the usual one, which rests on the sound waves.", "The dispersion's lines are in the reciprocal axes of the conventional cell, and run from Γ up to the wave that doubles the primitive cell. A point with * is interpolated, which is least sure for the lowest branches, and can make a real mode imaginary. At ζ = 0 the longitudinal modes have their shift for that direction. The moments make some equivalent directions unlike. Each line is only one of those, and its indices don't say which.", "The values leave out spin–orbit coupling.", "The remaining notes are on the crystal's structure and ground state.", "In our tests on five chlorides and bromides, the gap in r²SCAN with a U was up to 1.5 eV too narrow.", "r²SCAN+U+rVV10 can choose the wrong magnetic order, or give one to a crystal that really has none."], "values": {"has_imaginary_modes": false, "highest_frequency_cm-1": 212, "optical_frequencies_at_gamma_cm-1": [25, 37, 39, 39, 40, 47, 47, 59, 69, 69, 75, 75, 76, 76, 78, 78, 90, 97, 97, 104, 123, 179, 179, 181, 205, 205, 209], "highest_longitudinal_frequency_at_gamma_cm-1": 211, "frequencies_at_zone_boundary_cm-1": {"M": [12, 26, 30, 35, 36, 44, 44, 46, 47, 54, 66, 66, 69, 72, 74, 76, 76, 77, 78, 84, 97, 103, 106, 117, 179, 179, 180, 202, 203, 212], "A": [28, 28, 28, 28, 40, 40, 46, 46, 46, 46, 46, 46, 64, 64, 83, 83, 83, 83, 87, 87, 87, 87, 115, 115, 193, 193, 193, 193, 204, 204], "L": [34, 34, 37, 37, 41, 41, 46, 46, 48, 48, 56, 56, 61, 61, 78, 78, 83, 83, 88, 88, 93, 93, 110, 110, 192, 192, 193, 193, 197, 197]}, "dispersion_cm-1": {"(ζ, 0, 0)": {"ζ = 0": [0, 0, 0, 25, 37, 39, 39, 40, 47, 59, 60, 69, 69, 75, 75, 76, 76, 78, 78, 90, 97, 97, 104, 123, 179, 179, 181, 205, 209, 211], "ζ = 1/4*": [8, 16, 29, 30, 36, 38, 40, 42, 48, 59, 61, 68, 69, 75, 76, 76, 76, 77, 78, 86, 97, 103, 104, 120, 179, 179, 180, 204, 206, 212], "ζ = 1/2": [12, 26, 30, 35, 36, 44, 44, 46, 47, 54, 66, 66, 69, 72, 74, 76, 76, 77, 78, 84, 97, 103, 106, 117, 179, 179, 180, 202, 203, 212]}, "(ζ, ζ, 0)": {"ζ = 0": [0, 0, 0, 25, 37, 39, 39, 40, 47, 59, 60, 69, 69, 75, 75, 76, 76, 78, 78, 90, 97, 97, 104, 123, 179, 179, 181, 205, 209, 211], "ζ = 1/3*": [13, 30, 35, 35, 38, 38, 46, 48, 49, 51, 66, 67, 67, 74, 74, 75, 75, 78, 78, 82, 103, 103, 103, 116, 179, 179, 180, 202, 208, 208], "ζ = 1/2": [12, 26, 30, 35, 36, 44, 44, 46, 47, 54, 66, 66, 69, 72, 74, 76, 76, 77, 78, 84, 97, 103, 106, 117, 179, 179, 180, 202, 203, 212]}, "(0, 0, ζ)": {"ζ = 0": [0, 0, 0, 25, 37, 39, 39, 47, 47, 50, 59, 69, 69, 75, 75, 76, 76, 78, 78, 90, 97, 97, 104, 123, 179, 179, 196, 205, 205, 209], "ζ = 1/4*": [12, 13, 31, 33, 37, 37, 38, 45, 45, 50, 56, 56, 56, 77, 77, 81, 81, 82, 83, 83, 94, 94, 108, 121, 183, 184, 198, 202, 202, 207], "ζ = 1/2": [28, 28, 28, 28, 40, 40, 46, 46, 46, 46, 46, 46, 64, 64, 83, 83, 83, 83, 87, 87, 87, 87, 115, 115, 193, 193, 193, 193, 204, 204]}}, "density_of_states": {"bin_width_cm-1": 20, "percent_of_modes": [2, 16, 21, 17, 16, 8, 0, 0, 2, 11, 7]}, "mean_frequency_cm-1": 90, "mean_frequency_by_element_cm-1": {"Cs": 42, "V": 176, "I": 77}, "debye_temperature_of_the_mean_frequency_K": 172, "widest_gap_cm-1": 55, "branch_groups": [{"branches": 24, "range_cm-1": [0, 123], "kinetic_energy_percent": {"I": 72, "Cs": 25}}, {"branches": 6, "range_cm-1": [178, 212], "kinetic_energy_percent": {"V": 87, "I": 13}}], "zero_point_energy_meV_per_atom": 16.7, "vibrational_free_energy_meV_per_atom": {"50 K": 14, "100 K": 4, "200 K": -31, "298 K": -79, "600 K": -268, "1000 K": -579}, "vibrational_entropy_J_per_K_mol_atoms": {"50 K": 12.7, "100 K": 25.6, "200 K": 41.3, "298 K": 50.9, "600 K": 68.2, "1000 K": 80.9}, "isochoric_heat_capacity_J_per_K_mol_atoms": {"50 K": 15.5, "100 K": 21.1, "200 K": 23.8, "298 K": 24.4, "600 K": 24.8, "1000 K": 24.9}, "isochoric_specific_heat_at_298_K_J_per_g_K": 0.216, "mean_on_site_force_constant_N_per_m": {"Cs": 15, "V": 100, "I": 54}, "rms_displacement_along_one_axis_at_298_K_Å": {"Cs": 0.195, "V": 0.136, "I": 0.155}, "rms_displacement_along_one_axis_at_0_K_Å": {"Cs": 0.057, "V": 0.05, "I": 0.047}, "rms_displacement_by_axis_at_298_K_Å": {"Cs": {"c": 0.213, "perpendicular to c": 0.186}, "V": {"c": 0.152, "perpendicular to c": 0.128}, "I": {"c": 0.166, "perpendicular to c": 0.15}}}, "structure": {"cell": {"a": 8.11, "c": 6.765}, "sites": [["Cs", "2c", "1/3", "2/3", 0.25], ["V", "2a", 0, 0, 0], ["I", "6h", 0.8358, 0.6716, 0.25]], "relaxed_in": "r²SCAN+U+rVV10 (U = 1 eV on V)", "starting_structure": "a measured one from the Crystallography Open Database"}, "ground_state": {"method": "r²SCAN+U+rVV10", "program": "dft", "energy_above_hull_meV_per_atom": 0, "magnetic_order": "antiferromagnetic"}, "notes_on_the_results": {"notes": ["The zone's boundary is listed only where a wave doubles the cell. The softest mode there has 85% of its kinetic energy on I and 11% on V, and moves the atoms mostly along c.", "The forces are those of its calculated antiferromagnetic order at 0 K."]}, "run_times": {"this_property": ["r²SCAN+U+rVV10 single point, 48 runs (spin-polarised): from 22 s (20 atoms, 24 k-points) to 90 s (40 atoms, 12 k-points) on 16 vCPUs, summing to 36 min.", "PBEsol+U single point (20 atoms, 18 k-points, spin-polarised): 24 s on 4 vCPUs (AMD EPYC).", "PBEsol+U relaxation, 2 runs (20 atoms, spin-polarised): 16 s (18 k-points, 5 steps) and 17 s (48 k-points, 2 steps) on 16 vCPUs (AMD EPYC).", "PBEsol+U single point with band energies, 3 runs (20 atoms, 48 k-points, spin-polarised): from 23 s (bands at 12 k-points) to 55 s (bands at 73 k-points) on 16 vCPUs (AMD EPYC), summing to 1.9 min.", "PBEsol+U DFPT permittivity and Born charges with their ground state (20 atoms, 24 k-points, further k-points of its own for the field's response, spin-polarised): 87 s on 16 vCPUs (AMD EPYC).", "phonopy, phonon spectrum and thermal properties from given force constants (10 atoms): 2 s on 4 vCPUs (AMD EPYC).", "phonopy, phonon density of states from given force constants (10 atoms): 2 s on 4 vCPUs (AMD EPYC).", "phonopy, phonon dispersion from given force constants (10 atoms): 2 s on 4 vCPUs (AMD EPYC).", "Together these used 11 vCPU-hours."]}}